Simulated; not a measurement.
{"material": "Pm-3m MgPd(100) on P6₃/mmc CrSb(10-10)", "family": "joints between two conductors", "design": {"substrate": "CrSb", "film": "MgPd", "fit": 1}, "method": "One abrupt interface between two stoichiometric slabs in vacuum, at 0 K, with the film strained to the substrate. Indices are on the axes of each space group's standard setting. Each crystal was relaxed beforehand in r²SCAN+rVV10 in VASP. The learned potential PET-MAD ranked its faces and endings, and with D3 chose the arrangement, and but for magnetic metals and some other magnets set the film's thinning and inner displacements and each slab's far face, which DFT holds as they are. r²SCAN+rVV10 in our DFT code (PAW, 480 eV, dipole correction) relaxed up to 6 Å on each side of the interface, and the same atoms of each slab alone, for up to three pairs of endings. The values are those of the pair with the highest work of separation less the cost of its two cuts, which is the potential's less what the bare slabs gain in DFT.", "check_against_measurements": {"summary": "The works were compared with published values for 30 pairs. The 6 pairs of solid elements, whose values rest on estimated surface energies, were 0.27 J/m² off (root mean square), but the 24 of a metal on a carbide, nitride or boride, mostly measured as liquid drops and then raised by 28% (the median by which the solid metals' calculated surface energies exceed their liquids' measured surface tensions), were 1.3 J/m² too high on average, and their differences hardly beat predicting none (1.15 against 1.26 J/m²). The work functions of 41 faces, nearly all of elements, were 0.31 eV off, and 0.11 eV too low on average. Works between other compounds, and the distance, are unchecked. About a fifth of the library was added after this comparison: most of its magnets, ordered alloys and semimetals, every crystal of over 24 atoms, and those with Pr, Nd or a noble gas.", "properties": {"work of separation": {"bar": "missed, with an error in a change of 1.18 J/m², against a bar of 0.45 and 1.44 for predicting no change", "least_change_taken_as_resolved": "1.45 J/m²"}, "contact potential": {"bar": "missed, with an error in a change of 0.41 eV, against a bar of 0.30 and 0.82 for predicting no change", "least_change_taken_as_resolved": "0.45 eV"}}}, "warnings": ["r²SCAN often makes a magnetic metal's moments too large, as it may CrSb's.", "Nothing tests how far the two crystals would react in time, or whether this interface could be grown. Other faces, endings or oxygen contents can give very different values."], "caution": "Some of these results are doubtful; see the notes after them.", "substrate": {"formula": "CrSb", "space_group": "P6_3/mmc", "lattice_lengths_A": [4.161, 4.161, 5.501], "face": "(10-10)", "cells_in_the_ending": 1, "outer_planes_before_relaxing": "Sb, Cr₂ at 1.2 Å, Sb at 2.4 Å", "on_the_relaxed_bare_face": "each element's outermost atom lies at a depth of 0.0 Å for Sb and 1.2 Å for Cr", "space_group_note": "The group is that without the spins. The cell was relaxed in a magnetic order of lower symmetry.", "bare_work_function_eV": 5.02}, "film": {"formula": "MgPd", "space_group": "Pm-3m", "lattice_lengths_A": [3.142, 3.142, 3.142], "face": "(100)", "cells_in_the_ending": 1, "outer_planes_before_relaxing": "Pd, Mg at 1.6 Å", "on_the_relaxed_bare_face": "each element's outermost atom lies at a depth of 0.0 Å for Pd and 1.4 Å for Mg", "note": "The lattice lengths are the unstrained crystal's, and the bare levels the strained film's.", "bare_work_function_eV": 4.58}, "fit": "7 cells of MgPd(100) on 3 of CrSb(10-10), with [021] along [1-21-3], in 68.7 Å² and 104 atoms; the film is strained by +3.9% and −4.3% in the plane and +1.0% along its normal", "values": {"work_of_separation_J_per_m2": 2.64, "shortest_distance_across_A": 2.59, "contact_potential_eV": -0.44}, "standard_errors": {}, "definitions": {"work_of_separation_J_per_m2": "The energy to part the interface into two relaxed slabs, with the film still strained.", "shortest_distance_across_A": "The shortest distance between an atom of the substrate and one of the film.", "contact_potential_eV": "The film's work function less the substrate's, on the bare faces that join."}, "search": ["the learned potential PET-MAD, with D3's dispersion, relaxed 32 placings of 2 pairs of endings, and has a work of separation of 3.08 J/m² for this one", "CrSb ends, before relaxing and in one cell of its face, in Sb, Cr₂ at 1.2 Å, Sb at 2.4 Å", "MgPd ends, before relaxing and in one cell of its face, in Pd, Mg at 1.6 Å", "the potential has no spin, and was given V in place of Cr", "in the search, magnetic CrSb kept its bulk's structure throughout"], "other_endings": ["in the same DFT with MgPd ending in Mg, Pd at 1.6 Å, which ranks 1.00 J/m² behind: contact potential −1.82 eV and work of separation 1.62 J/m², with a bare work function of 3.20 eV for MgPd and Mg–Sb nearest across (its joined cell's furthest atom, of Mg, moved 0.48 Å)"], "bonding": "shortest distance across 2.59 Å (Pd–Sb, the film's atom first); contacts within 1.17 times their covalent radii and 0.7 Å of both atoms' shortest: Pd–Sb 21.8 per nm² at 2.59–3.06 Å, Pd–Cr 23.3 per nm² at 2.70–3.22 Å, Mg–Sb 5.8 per nm² at 2.99–3.23 Å", "magnetism": ["bulk CrSb is antiferromagnetic, with 3.4 µB on Cr, which came lowest from 6 collinear starts in VASP's r²SCAN before it was relaxed, by 107 meV for each magnetic atom; longer and non-collinear orders weren't tried, and the real crystal's may differ", "in our DFT code's spheres, which differ from VASP's, its magnetic atoms nearest the interface have 3.2 to 3.4 µB on Cr, against 3.4 µB on Cr at the bare face; inside the slab they have 3.2 µB on Cr", "CrSb's cells are counted as magnetic ones, and its slab's moments needn't cancel", "with spins started as in the bulk, the joined cell has −0.3 µB, and its parts 0.0"], "moments_of_the_structures_atoms_bohr_magnetons": [0.0, 3.42, -3.42, 0.0, -0.0, 3.21, -3.21, -0.0, -0.0, 3.16, -3.12, 0.0, 0.0, 3.19, -3.43, -0.02, -0.0, 3.41, -3.42, 0.0, -0.0, 3.21, -3.21, -0.0, -0.0, 3.18, -3.22, -0.0, -0.0, 3.35, -3.35, -0.0, -0.0, 3.42, -3.42, -0.0, -0.0, 3.21, -3.21, 0.0, 0.0, 3.2, -3.18, 0.0, -0.0, 3.38, -3.32, 0.01, 0.0, -0.0, 0.0, 0.0, 0.0, 0.0, 0.0, 0.01, -0.0, -0.0, -0.0, 0.0, 0.0, 0.0, 0.0, -0.01, -0.0, 0.0, -0.0, 0.0, -0.0, 0.01, -0.0, -0.01, -0.0, -0.0, -0.0, -0.0, -0.0, -0.0, -0.0, 0.01, -0.0, -0.0, 0.0, -0.0, 0.0, -0.01, 0.0, -0.02, 0.0, 0.0, 0.0, 0.0, 0.0, -0.0, 0.0, 0.0, 0.0, 0.0, 0.0, 0.0, 0.0, 0.0, 0.0, 0.0], "structure": {"cell_A": [[4.161, 5.501, 0.0], [-8.322, 5.501, 0.0], [0.0, 0.0, 40.32]], "symbols": "Sb Cr Cr Sb Sb Cr Cr Sb Sb Cr Cr Sb Sb Cr Cr Sb Sb Cr Cr Sb Sb Cr Cr Sb Sb Cr Cr Sb Sb Cr Cr Sb Sb Cr Cr Sb Sb Cr Cr Sb Sb Cr Cr Sb Sb Cr Cr Sb Mg Pd Mg Pd Mg Pd Mg Pd Mg Pd Mg Pd Mg Pd Mg Pd Mg Pd Mg Pd Mg Pd Mg Pd Mg Pd Mg Pd Mg Pd Mg Pd Mg Pd Mg Pd Mg Pd Mg Pd Mg Pd Mg Pd Mg Pd Mg Pd Mg Pd Mg Pd Mg Pd Mg Pd", "substrate_atoms": 48, "positions_from_the_learned_potential_A": [[-4.16, 6.88, 7.41], [-2.08, 5.5, 8.61], [-2.08, 8.25, 8.61], [-4.16, 4.13, 9.81], [-2.08, 6.88, 11.01], [-0.0, 5.5, 12.21], [-0.0, 8.25, 12.21], [-2.08, 9.63, 13.41], [-4.16, 6.88, 14.62], [-2.08, 5.5, 15.82], [-2.08, 8.25, 15.82], [-4.16, 4.13, 17.02], [-2.08, 6.88, 18.22], [-4.16, 5.5, 19.42], [-4.16, 8.25, 19.42], [-2.08, 9.63, 20.62], [0.0, 1.38, 7.41], [-6.24, 5.5, 8.61], [2.08, 2.75, 8.61], [-4.16, 9.63, 9.81], [-6.24, 6.88, 11.01], [-4.16, 5.5, 12.21], [-4.16, 8.25, 12.21], [2.08, 4.13, 13.41], [0.0, 1.38, 14.62], [-6.24, 5.5, 15.82], [2.08, 2.75, 15.82], [-4.16, 9.63, 17.02], [-6.24, 6.88, 18.22], [0.0, 0.0, 19.42], [0.0, 2.75, 19.42], [2.08, 4.13, 20.62], [0.0, 6.88, 7.41], [2.08, 5.5, 8.61], [-2.08, 2.75, 8.61], [-0.0, 4.13, 9.81], [-2.08, 1.38, 11.01], [4.16, 5.5, 12.21], [-0.0, 2.75, 12.21], [-2.08, 4.13, 13.41], [0.0, 6.88, 14.62], [2.08, 5.5, 15.82], [-2.08, 2.75, 15.82], [-0.0, 4.13, 17.02], [-2.08, 1.38, 18.22], [0.0, 5.5, 19.42], [-4.16, 2.75, 19.42], [-2.08, 4.13, 20.62], [-0.37, 3.42, 32.91], [-2.15, 2.24, 31.42], [-0.36, 3.42, 29.8], [-2.15, 2.24, 28.23], [-0.31, 3.41, 26.72], [-2.05, 2.36, 25.22], [-0.54, 3.0, 23.17], [-1.98, 1.39, 21.01], [-3.34, 4.21, 32.91], [-0.96, 8.53, 31.42], [-3.34, 4.2, 29.8], [-0.96, 8.53, 28.23], [-3.33, 4.27, 26.68], [-0.9, 8.61, 25.12], [-3.23, 4.47, 23.55], [-4.31, 2.88, 21.96], [-6.31, 4.99, 32.91], [-3.93, 9.31, 31.42], [-6.31, 4.99, 29.8], [-3.93, 9.31, 28.23], [-6.35, 4.99, 26.64], [-3.99, 9.24, 25.02], [-6.32, 4.92, 23.53], [-4.1, 9.0, 22.06], [3.2, 5.78, 32.91], [1.42, 4.6, 31.42], [3.2, 5.77, 29.8], [1.42, 4.6, 28.23], [3.14, 5.7, 26.59], [1.3, 4.48, 24.98], [3.08, 5.58, 23.35], [-0.01, 5.21, 21.97], [0.23, 6.56, 32.91], [-1.55, 5.38, 31.42], [0.23, 6.56, 29.8], [-1.55, 5.38, 28.23], [0.25, 6.58, 26.7], [-1.43, 5.35, 25.1], [0.42, 6.75, 23.81], [-2.17, 6.82, 20.89], [-2.75, 7.35, 32.91], [-4.53, 6.17, 31.42], [-2.74, 7.35, 29.8], [-4.52, 6.17, 28.23], [-2.72, 7.35, 26.62], [-4.54, 6.21, 25.07], [-2.57, 7.34, 23.48], [-4.71, 6.21, 21.82], [-5.72, 8.13, 32.91], [0.82, 1.45, 31.42], [-5.71, 8.13, 29.8], [0.83, 1.45, 28.23], [-5.74, 8.12, 26.63], [0.72, 1.38, 25.06], [-5.92, 7.99, 23.49], [0.75, 1.07, 21.68]], "relaxed_positions_A": [[-4.16, 6.88, 7.41], [-2.08, 5.5, 8.61], [-2.08, 8.25, 8.61], [-4.16, 4.13, 9.81], [-2.08, 6.88, 11.01], [0.0, 5.5, 12.21], [0.0, 8.25, 12.21], [-2.08, 9.63, 13.41], [-4.16, 6.88, 14.62], [-2.06, 5.49, 15.78], [-2.09, 8.27, 15.78], [-4.15, 4.12, 16.95], [-2.05, 6.91, 18.09], [-4.08, 5.55, 19.28], [-4.21, 8.23, 19.47], [-1.94, 9.85, 20.52], [0.0, 1.38, 7.41], [-6.24, 5.5, 8.61], [2.08, 2.75, 8.61], [-4.16, 9.63, 9.81], [-6.24, 6.88, 11.01], [-4.16, 5.5, 12.21], [-4.16, 8.25, 12.21], [2.08, 4.13, 13.41], [0.0, 1.38, 14.62], [-6.26, 5.51, 15.83], [2.08, 2.75, 15.82], [-4.17, 9.63, 17.06], [-6.28, 6.88, 18.24], [-0.09, -0.01, 19.55], [-0.02, 2.71, 19.52], [1.94, 4.06, 21.0], [0.0, 6.88, 7.41], [2.08, 5.5, 8.61], [-2.08, 2.75, 8.61], [0.0, 4.13, 9.81], [-2.08, 1.38, 11.01], [4.16, 5.5, 12.21], [0.0, 2.75, 12.21], [-2.08, 4.13, 13.41], [0.0, 6.88, 14.62], [2.08, 5.49, 15.82], [-2.07, 2.73, 15.81], [-0.0, 4.11, 17.06], [-2.08, 1.34, 18.21], [0.0, 5.51, 19.44], [-4.13, 2.75, 19.34], [-2.15, 4.11, 20.73], [-0.01, 3.42, 33.04], [-1.79, 2.24, 31.56], [-0.0, 3.42, 29.93], [-1.79, 2.24, 28.36], [0.04, 3.45, 26.81], [-1.67, 2.33, 25.33], [-0.13, 3.12, 23.31], [-1.95, 1.35, 21.26], [-2.98, 4.21, 33.04], [-0.6, 8.53, 31.56], [-2.98, 4.21, 29.93], [-0.6, 8.53, 28.36], [-2.96, 4.26, 26.75], [-0.57, 8.6, 25.18], [-2.88, 4.41, 23.61], [-4.35, 3.0, 22.08], [-5.95, 4.99, 33.04], [-3.57, 9.31, 31.56], [-5.95, 4.99, 29.93], [-3.57, 9.31, 28.36], [-5.98, 4.98, 26.73], [-3.64, 9.25, 25.11], [-6.02, 4.9, 23.56], [-3.88, 9.1, 22.05], [3.56, 5.78, 33.04], [1.78, 4.6, 31.56], [3.56, 5.78, 29.93], [1.78, 4.6, 28.36], [3.52, 5.7, 26.72], [1.69, 4.53, 25.11], [3.49, 5.66, 23.46], [-0.28, 5.43, 22.12], [0.59, 6.57, 33.04], [-1.19, 5.38, 31.56], [0.59, 6.56, 29.93], [-1.19, 5.39, 28.36], [0.61, 6.59, 26.78], [-1.06, 5.39, 25.14], [0.83, 6.82, 23.78], [-2.1, 6.99, 20.76], [-2.39, 7.35, 33.04], [-4.16, 6.17, 31.56], [-2.38, 7.35, 29.93], [-4.16, 6.17, 28.36], [-2.37, 7.34, 26.7], [-4.18, 6.17, 25.14], [-2.29, 7.32, 23.47], [-4.41, 6.18, 21.93], [-5.36, 8.14, 33.04], [1.18, 1.46, 31.56], [-5.35, 8.13, 29.93], [1.19, 1.46, 28.36], [-5.37, 8.11, 26.74], [1.09, 1.4, 25.18], [-5.52, 7.96, 23.61], [1.04, 1.23, 21.74]], "largest_force_eV_per_A": 0.047}, "notes_on_the_results": {"warnings": ["The joined cell has rearranged, moving an atom of Pd in MgPd by 2.2 Å, and another search could end elsewhere.", "The crystals have begun to react or mix, and the values include that. These atoms have lost at least half of their shortest bonds to their own crystal, and are bonded to the other: 1 Pd of MgPd (from Mg to Sb)."]}, "run_times": ["structure search with the learned potential PET-MAD and D3 (104 atoms): 210 s on 16 vCPUs (AMD EPYC).", "r²SCAN+rVV10 relaxation of a slab in our DFT code, 5 runs (48 to 104 atoms): 54 to 2,433 s each on 16 vCPUs (AMD EPYC, Intel Xeon).", "r²SCAN+rVV10 single point of a slab in our DFT code, 2 runs (104 atoms): 307 to 541 s each on 60 vCPUs (AMD EPYC, Intel Xeon).", "r²SCAN+rVV10 single point of a slab in our DFT code, 3 runs (48 to 56 atoms): 84 to 113 s each on 16 vCPUs (AMD EPYC, Intel Xeon)."]}